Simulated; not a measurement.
{"series": "on hydroxylated monoclinic HfO₂(-111), with 2.3 terminal OH and 2.3 bridging OH per nm²: first M(C₅H₅)(NMe₂)₃ binds at O–H and loses NMe₂ as HNMe₂; and in this step H₂O replaces the grafted group's NMe₂ with OH, releasing HNMe₂", "what_changes": "the central atom M", "about": "These values are gathered from the members' own records, and the series may have further members that aren't given here. A pair of members is compared in the methods that have both. The methods disagree on it if two put it in opposite orders, each by more than any stated margin, and it's otherwise too close to tell if one is within that margin. Signs are counted likewise. A percentage is null where the mean size is within the margin. Agreement between methods doesn't show that they're right.", "quantities": [{"quantity": "the barrier from the lowest earlier minimum on the surface to the saddle, in eV"}, {"quantity": "the largest rise on the whole way from the reactants to the products, any desorption included, in eV"}, {"quantity": "the saddle's energy from the gas, in eV"}, {"quantity": "the adsorption energy, in eV", "methods_and_checks": ["Plane-wave PAW DFT on slabs in the DFT code, with no zero-point terms. A learned potential proposed the structures, r²SCAN+rVV10 converged them, and any other method is a single point on those. This sort of step missed our check against measurements. Against 4 measured apparent activation energies, of silanes with silica's OH and of water with Al–CH₃, with zero-point terms added, r²SCAN+rVV10 was off by 0.27 eV on average (31% of their mean size), and too low in 2. On the same structures the error was 0.26 eV (30%) in HSE06-D3(BJ), 0.28 eV (33%) in rev-vdW-DF2, 0.48 eV (56%) in RPBE. Of 5 differences over 0.3 eV between those cases, r²SCAN+rVV10 had the right sign in 3, and was off by 0.45 eV (55%) on average. One reference was measured in supercritical CO₂, and one is our slope through two measured rates. No barrier of a metal precursor, or on a nitride, was checked. As a rough test of energies, one molecule's ligand exchanges in r²SCAN+rVV10 released this share of a whole cycle's measured heat, which includes the film's condensation: 72% for Al₂O₃. RPBE has no dispersion term, so can put a state that dispersion binds, as it does a large adsorbed molecule, far too high. The methods' agreement is therefore also counted without it."], "members": [{"member": "Hf", "note": "Its own record lists a doubt.", "r²SCAN+rVV10": -1.35, "HSE06-D3(BJ)": -1.25, "rev-vdW-DF2": -1.17, "RPBE": -0.6, "ωB97M-V": -1.34}, {"member": "Zr", "note": "Its own record lists a doubt.", "r²SCAN+rVV10": -1.35, "HSE06-D3(BJ)": -1.25, "rev-vdW-DF2": -1.17, "RPBE": -0.6, "ωB97M-V": -1.34}], "agreement": {"margin": 0.03, "all methods but RPBE": {"on_each_member's_sign": {"agree": 2, "disagree": 0}, "on_each_pair's_order": {"agree": 0, "disagree": 0, "too_close_to_tell": 1}}, "all methods": {"on_each_member's_sign": {"agree": 2, "disagree": 0}, "on_each_pair's_order": {"agree": 0, "disagree": 0, "too_close_to_tell": 1}}, "HSE06-D3(BJ) against r²SCAN+rVV10": {"on_each_member's_sign": {"agree": 2, "disagree": 0}, "on_each_pair's_order": {"agree": 0, "disagree": 0, "too_close_to_tell": 1}, "mean_difference": 0.1, "mean_absolute_difference_as_percent_of_the_mean_size": 7.4, "mean_absolute_difference_in_changes_between_members_as_percent_of_their_mean_size": null}, "rev-vdW-DF2 against r²SCAN+rVV10": {"on_each_member's_sign": {"agree": 2, "disagree": 0}, "on_each_pair's_order": {"agree": 0, "disagree": 0, "too_close_to_tell": 1}, "mean_difference": 0.18, "mean_absolute_difference_as_percent_of_the_mean_size": 13.3, "mean_absolute_difference_in_changes_between_members_as_percent_of_their_mean_size": null}, "ωB97M-V against r²SCAN+rVV10": {"on_each_member's_sign": {"agree": 2, "disagree": 0}, "on_each_pair's_order": {"agree": 0, "disagree": 0, "too_close_to_tell": 1}, "mean_difference": 0.01, "mean_absolute_difference_as_percent_of_the_mean_size": 0.7, "mean_absolute_difference_in_changes_between_members_as_percent_of_their_mean_size": null}, "RPBE against r²SCAN+rVV10": {"on_each_member's_sign": {"agree": 2, "disagree": 0}, "on_each_pair's_order": {"agree": 0, "disagree": 0, "too_close_to_tell": 1}, "mean_difference": 0.75, "mean_absolute_difference_as_percent_of_the_mean_size": 55.6, "mean_absolute_difference_in_changes_between_members_as_percent_of_their_mean_size": null}}}, {"quantity": "the reaction energy, in eV", "methods_and_checks": ["Plane-wave PAW DFT on slabs in the DFT code, with no zero-point terms. A learned potential proposed the structures, r²SCAN+rVV10 converged them, and any other method is a single point on those. This sort of step missed our check against measurements. Against 4 measured apparent activation energies, of silanes with silica's OH and of water with Al–CH₃, with zero-point terms added, r²SCAN+rVV10 was off by 0.27 eV on average (31% of their mean size), and too low in 2. On the same structures the error was 0.26 eV (30%) in HSE06-D3(BJ), 0.28 eV (33%) in rev-vdW-DF2, 0.48 eV (56%) in RPBE. Of 5 differences over 0.3 eV between those cases, r²SCAN+rVV10 had the right sign in 3, and was off by 0.45 eV (55%) on average. One reference was measured in supercritical CO₂, and one is our slope through two measured rates. No barrier of a metal precursor, or on a nitride, was checked. As a rough test of energies, one molecule's ligand exchanges in r²SCAN+rVV10 released this share of a whole cycle's measured heat, which includes the film's condensation: 72% for Al₂O₃. RPBE has no dispersion term, so can put a state that dispersion binds, as it does a large adsorbed molecule, far too high. The methods' agreement is therefore also counted without it."], "members": [{"member": "Hf", "note": "Its own record lists a doubt.", "r²SCAN+rVV10": -1.1, "HSE06-D3(BJ)": -1.02, "rev-vdW-DF2": -1.07, "RPBE": -1.77, "ωB97M-V": -1.02}, {"member": "Zr", "note": "Its own record lists a doubt.", "r²SCAN+rVV10": -1.05, "HSE06-D3(BJ)": -0.99, "rev-vdW-DF2": -1.03, "RPBE": -1.74, "ωB97M-V": -1.0}], "agreement": {"margin": 0.03, "all methods but RPBE": {"on_each_member's_sign": {"agree": 2, "disagree": 0}, "on_each_pair's_order": {"agree": 0, "disagree": 0, "too_close_to_tell": 1}}, "all methods": {"on_each_member's_sign": {"agree": 2, "disagree": 0}, "on_each_pair's_order": {"agree": 0, "disagree": 0, "too_close_to_tell": 1}}, "HSE06-D3(BJ) against r²SCAN+rVV10": {"on_each_member's_sign": {"agree": 2, "disagree": 0}, "on_each_pair's_order": {"agree": 0, "disagree": 0, "too_close_to_tell": 1}, "mean_difference": 0.07, "mean_absolute_difference_as_percent_of_the_mean_size": 6.5, "mean_absolute_difference_in_changes_between_members_as_percent_of_their_mean_size": 40.0}, "rev-vdW-DF2 against r²SCAN+rVV10": {"on_each_member's_sign": {"agree": 2, "disagree": 0}, "on_each_pair's_order": {"agree": 1, "disagree": 0}, "mean_difference": 0.025, "mean_absolute_difference_as_percent_of_the_mean_size": 2.3, "mean_absolute_difference_in_changes_between_members_as_percent_of_their_mean_size": 20.0}, "ωB97M-V against r²SCAN+rVV10": {"on_each_member's_sign": {"agree": 2, "disagree": 0}, "on_each_pair's_order": {"agree": 0, "disagree": 0, "too_close_to_tell": 1}, "mean_difference": 0.065, "mean_absolute_difference_as_percent_of_the_mean_size": 6.0, "mean_absolute_difference_in_changes_between_members_as_percent_of_their_mean_size": 60.0}, "RPBE against r²SCAN+rVV10": {"on_each_member's_sign": {"agree": 2, "disagree": 0}, "on_each_pair's_order": {"agree": 0, "disagree": 0, "too_close_to_tell": 1}, "mean_difference": -0.68, "mean_absolute_difference_as_percent_of_the_mean_size": 63.3, "mean_absolute_difference_in_changes_between_members_as_percent_of_their_mean_size": 40.0}}}]}